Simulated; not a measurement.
{"formula": "YbAuIn", "space_group": "P-62m", "property": "Raman spectrum", "method": {"name": "harmonic modes at Γ, from force constants by perturbation theory in r²SCAN", "program": "The DFT code, with our own scripts for the modes and their symmetries", "known_error": "In our tests on 8 metals, half of 23 measured Raman lines were met within 2.1%, but three were 13 to 15% off."}, "notes": ["The lines' areas aren't calculated.", "The k-points can move a metal's low modes far: in our tests a denser mesh raised one by half in one metal, and made a large imaginary one real in another.", "The values leave out spin–orbit coupling.", "The remaining notes are on the crystal's structure and ground state.", "r²SCAN binds trivalent Yb too weakly, by about 0.6 eV for each Yb atom beyond its usual error, and divalent YbCl₂ by 0.4, in our tests against measurement. It also puts Yb's filled 4f levels too high, which narrows the gap of a compound of divalent Yb or closes it."], "caution": "Some of these results are doubtful; see the notes after them.", "structure": {"cell": {"a": 7.733, "c": 3.998}, "sites": [["Yb", "3f", 0.4061, 0, 0], ["Au", "1a", 0, 0, 0], ["Au", "2d", "1/3", "2/3", 0.5], ["In", "3g", 0.7397, 0, 0.5]], "relaxed_in": "r²SCAN", "starting_structure": "a measured one from the Crystallography Open Database"}, "values": {"lines_allowed_by_symmetry": 10, "strongest_line_cm-1": null, "strongest_line_percent_of_area": null, "strongest_line_efficiency_1e-9_per_cm_per_sr": null, "total_efficiency_1e-9_per_cm_per_sr": null, "lines": [{"frequency_cm-1": 58, "symmetry": "E′", "kinetic_energy_and_motion": "Au 57%, Yb 33%"}, {"frequency_cm-1": 66, "symmetry": "E′", "kinetic_energy_and_motion": "Au 60%, Yb 22%, In 18%"}, {"frequency_cm-1": 71, "symmetry": "A1′", "kinetic_energy_and_motion": "Yb 84%, In 16%"}, {"frequency_cm-1": 76, "symmetry": "E″", "kinetic_energy_and_motion": "Yb 95%"}, {"frequency_cm-1": 93, "symmetry": "E′", "kinetic_energy_and_motion": "Au 60%, Yb 38%"}, {"frequency_cm-1": 94, "symmetry": "E′", "kinetic_energy_and_motion": "Yb 53%, Au 43%"}, {"frequency_cm-1": 100, "symmetry": "E″", "kinetic_energy_and_motion": "In 95%"}, {"frequency_cm-1": 121, "symmetry": "E′", "kinetic_energy_and_motion": "In 66%, Au 19%"}, {"frequency_cm-1": 132, "symmetry": "E′", "kinetic_energy_and_motion": "In 77%, Au 20%"}, {"frequency_cm-1": 135, "symmetry": "A1′", "kinetic_energy_and_motion": "In 84%, Yb 16%"}], "optical_modes_by_where_symmetry_allows_them": {"Raman": "2A1′ + 2E″", "infrared": "3A2″", "Raman and infrared": "6E′", "neither Raman nor infrared": "A1″ + 2A2′"}}, "ground_state": {"method": "r²SCAN", "program": "dft", "energy_above_hull_meV_per_atom": 0, "magnetic_order": "none"}, "notes_on_the_results": {"notes": ["In r²SCAN the crystal has no gap, so any laser would be in resonance.", "A separate calculation of its harmonic spectrum, by frozen waves, found no imaginary mode at its own wavevectors.", "The remaining notes are on the crystal's structure and ground state.", "Learned potentials relaxed some other structures of this formula and put them higher, and DFT didn't calculate them, so one may still be lower.", "Spin–orbit coupling takes the ground state's density of states at the Fermi level from 0.95 to 1.69 per eV per atom. So large a change may come from a sharp peak, and is then unreliable."]}, "run_times": {"this_property": ["r²SCAN DFPT Γ-point phonons with their ground state (9 atoms, 637 k-points): 57 min on 16 vCPUs (Intel Xeon)."]}}